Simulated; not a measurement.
{"formula": "Sr2CuO3", "space_group": "Immm", "property": "core-level shift in X-ray photoemission", "of": {"line": "Cu 2p", "reference": "copper, in space group 225"}, "method": {"name": "r²SCAN without spin–orbit coupling, with a core electron lifted to the lowest empty level on one atom in a supercell of 72 atoms, and the valence electrons relaxed (ΔSCF). Our own script subtracts the reference crystal's result", "program": "VASP 6.6.1, with our DFT code and pydefect 0.10.1 for a charged supercell's images", "known_error": "Our only tests on magnets were ten lines of Fe, Co, Ni, NiO, Co₃Sn₂S₂, CuBi₂O₄ and VN (to which r²SCAN gives moments), of which divalent Cu's lay 1.9 eV below the measured one with the electron lifted as here, and the others from 0.7 below to 0.4 above, while in ionic oxides without moments most lines were about 1 eV too high."}, "notes": ["Counted from the valence band's top, as the known error's measurements of such crystals are too, a shift tells as much of that top as of the atom's charge. Counted from the Fermi level, as most spectra are, the line would lie higher by up to that top's real distance from the conduction band. The top is r²SCAN's, whose error differs between kinds of state, so a small shift between two crystals with unlike tops may be the functional's.", "A positive shift is a higher binding energy than the reference's. The initial-state part is from the level's depth in the ground state, and the screening part is positive where the hole is screened less well than in the reference. Satellites, vibrations and surfaces are left out.", "The reference was calculated at its measured structure.", "The remaining notes are on the crystal's structure and ground state.", "r²SCAN can choose the wrong magnetic order, or give one to a crystal that really has none."], "caution": "Some of these results are doubtful; see the notes after them.", "values": {"binding_energy_from_the_valence_band_top_eV": 931.98, "binding_energy_shift_eV": -0.72, "initial_state_part_eV": 0.14, "screening_part_eV": -0.86, "counted_from": "the valence band's top", "reference_counted_from": "the Fermi level"}, "structure": {"cell": {"a": 3.51, "b": 3.915, "c": 12.64}, "sites": [["Sr", "4i", 0, 0, 0.3528], ["Cu", "2a", 0, 0, 0], ["O", "2d", 0.5, 0, 0.5], ["O", "4i", 0, 0, 0.1544]], "relaxed_in": "r²SCAN", "starting_structure": "a measured one from the Crystallography Open Database"}, "ground_state": {"method": "r²SCAN", "program": "our DFT code", "energy_above_hull_meV_per_atom": 0, "magnetic_order": "antiferromagnetic"}, "notes_on_the_results": {"notes": ["Divalent Cu's line probably comes out about 2 eV too low, so even the shift's sign may be wrong.", "The spins were started in the crystal's antiferromagnetic order. The reference, copper, is calculated with no moments allowed, so any shift includes what the moments themselves do. The calculated moment on Cu, if it is real, would split the line into a multiplet. That is left out, since the level is averaged over both spins, so a spectrum's tallest peak may lie elsewhere. The hole changes its atom's valence moment from 0.5 to 0.0 μB. A real line then has satellites, and this is the energy of its best screened part.", "In r²SCAN, whose gaps are usually too narrow, the hole pulls an empty level down to the valence band, and electrons fall into it. That makes the energy less sure than usual. With the core electron taken out, the supercell's charge then spreads through that band, and a point charge's correction for its periodic images doesn't apply. So the energy is a neutral supercell's, in which the core electron stays, and which has no such correction. That stands for photoemission with the lowered level filled, since taking an electron from the valence band's top, far from the hole, costs nothing on this scale. If a real hole pulls such a level down too, its line has satellites, and this is the energy of its best screened part.", "The level's depth is from the crystal's own cell, and the screening part from two runs of the supercell with the same settings, with the hole and without. There the hole's atom is a species of its own, and the others may have softer PAW files. The neutral supercell was run beside a charged one, and is taken since its energy is lower than that one's with the correction. Its valence band's top is placed by a further run of the crystal's own cell, with the other atoms' PAW files.", "The remaining notes are on the crystal's structure and ground state.", "Without a U, the gap in r²SCAN of a compound with moments on an open d shell can be several times too narrow."]}, "run_times": {"this_property": ["Our DFT code, PBEsol+U DFPT permittivity and Born charges with their ground state (12 atoms, 108 k-points, 160-point k-mesh for the field's response in a reduced basis, 1,440-point k-mesh for the sum of the electric susceptibility, spin-polarised): 4.3 min on 16 vCPUs (AMD EPYC).", "pydefect, image-charge correction: 2 s on 4 vCPUs (AMD EPYC).", "Its runs, timed or not, include those on its reference."]}}